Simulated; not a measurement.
{"formula": "Y3CoGa3Sn2", "space_group": "P-62m", "property": "Mössbauer parameters", "of": {"nucleus": "119Sn"}, "method": {"name": "r²SCAN", "program": "dft", "known_error": "In our tests its isomer shifts missed 27 measured ones by 0.12 mm/s on average, and its splittings were typically a quarter off, and too large for tin(II)."}, "notes": ["The parameters are for atoms at rest. Velocities are for the γ ray of 23.87 keV. The splitting has the sign of eQVzz, for the excited level's tabulated quadrupole moment Q of −132 mb (Stone, IAEA, INDC(NDS)-0833, 2021).", "The hyperfine field rests on the calculated magnetic order, leaves out its orbital and dipolar parts, and isn't given as a value. At Sb in Pd₂MnSb it was 15% too large (Phys. Rev. C 13, OSTI 7362589).", "The isomer shift is against CaSnO₃ or SnO₂, from the density at the nucleus by a straight line that is fitted to the measured shifts of 27 sites. How well it ranks similar crystals hasn't been tested.", "Spin–orbit coupling is left out, which can move the gradients at and beside Sn. In our tests it moved some heavy elements' by next to nothing, and Bi's in Bi₂Se₃ by over half.", "The gradients are those of the magnetic state, whose order, uneven filling of the orbitals or slight distortion can give a site a gradient or an asymmetry that the structure's symmetry forbids.", "The remaining notes are on the crystal's structure and ground state.", "r²SCAN puts the magnetic metals Cr, Fe and Co too low in energy beside many of their compounds, so one that has been made can seem unstable, most of all where that element is among its competing phases.", "r²SCAN can give a metal moments that are too large, or that the real one lacks, and can choose the wrong order."], "values": {"sites": {"Sn": {"isomer_shift_mm_per_s": 1.87, "quadrupole_splitting_mm_per_s": 1.42, "Vzz_1e21_V_per_m2": -17.1, "asymmetry": 0, "Vzz_axis": "along c", "contact_hyperfine_field_T": null}}}, "structure": {"cell": {"a": 7.248, "c": 4.253}, "sites": [["Y", "3f", 0.3755, 0, 0], ["Co", "1a", 0, 0, 0], ["Ga", "3g", 0.784, 0, 0.5], ["Sn", "2d", "1/3", "2/3", 0.5]], "relaxed_in": "r²SCAN", "starting_structure": "a calculated one from the Alexandria database"}, "ground_state": {"method": "r²SCAN", "program": "dft", "energy_above_hull_meV_per_atom": 63, "magnetic_order": "ferromagnetic"}, "notes_on_the_results": {"notes": ["At Sn the calculation gives a contact hyperfine field of +7.4 T, counted as positive along the crystal's net spin moment.", "By Löwdin's projections, Sn's valence shell holds 1.27 s and 3.03 p electrons, of which the p orbital along the axis of Vzz holds 1.16 electrons, and the two across it 0.93 each on average. These counts move charge from anions to cations, so they compare only between sites with like neighbours, and to about 0.03 electron. In our tests such counts followed large changes of a gradient, but not always those of about 10%. In a few test crystals an s electron was worth about +3.6 mm/s of shift, and a p electron −0.4."]}, "run_times": {"this_property": ["r²SCAN single point with electric field gradients, 2 runs (9 atoms, spin-polarised): 62 s (1,215 k-points) and 2.2 min (2,736 k-points) on 16 vCPUs (AMD EPYC).", "r²SCAN single point (9 atoms, 576 k-points, spin-polarised): 2.3 min on 4 vCPUs (AMD EPYC).", "Together these used 60 vCPU-minutes."]}}